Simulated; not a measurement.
{"formula": "BaAg4S3", "space_group": "Cmcm", "property": "spin–orbit splittings at the band edges", "method": {"name": "r²SCAN with spin–orbit coupling", "program": "dft", "known_error": "In our tests on 11 semiconductors with no atom heavier than tellurium, r²SCAN's split-off energies were typically 5% under the measured ones (in Carrier and Wei, arXiv:cond-mat/0403409), while its gaps are usually too narrow, and its spin splittings have had only one test against measurement (Sakano et al., arXiv:1205.3005)."}, "notes": ["The bands, and so the gap, were made self-consistent with spin–orbit coupling, with no atom moved.", "The crystal has an inversion, which with time reversal keeps every level twofold, so no band's spins are split.", "The remaining notes are on the crystal's structure and ground state.", "r²SCAN puts Cu's and Ag's filled d levels too high, so such a compound's gap is typically 0.6 to 1.1 eV too narrow, and can close."], "structure": {"cell": {"a": 4.302, "b": 14.518, "c": 11.358}, "sites": [["Ag", "8f", 0, 0.0036, 0.128], ["Ag", "8f", 0, 0.3897, 0.5222], ["Ba", "4c", 0, 0.2553, 0.25], ["S", "4c", 0, 0.5825, 0.25], ["S", "8f", 0, 0.1606, 0.5687]], "relaxed_in": "r²SCAN", "starting_structure": "a guess, made by putting other elements into another crystal's structure, and relaxing or resizing it with learned potentials"}, "values": {"r²SCAN_gap_without_the_coupling_eV": 0.62, "r²SCAN_gap_with_the_coupling_eV": 0.61, "valence_top_at": "Γ", "conduction_bottom_at": "Γ", "valence_spin_splitting_meV": 0, "valence_spin_splitting_coefficient_α_eV_Å": 0, "conduction_spin_splitting_meV": 0, "conduction_spin_splitting_coefficient_α_eV_Å": 0}, "ground_state": {"method": "r²SCAN", "program": "dft", "energy_above_hull_meV_per_atom": 33, "magnetic_order": "none"}, "notes_on_the_results": {"notes": ["Without the coupling, neither edge is a threefold level that lies clear of the other bands, so no split-off energy is given."]}, "run_times": {"this_property": ["r²SCAN+SOC single point with band energies (16 atoms, 81 k-points, with a search for the band edges over many further k-points): 32 s on 16 vCPUs (AMD EPYC)."]}}